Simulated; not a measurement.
{"formula": "Cs4CaCd3Br12", "space_group": "Im-3m", "property": "band gap", "method": {"name": "HSE06, without phonons or spin–orbit coupling, but for the values that name the coupling", "program": "dft", "known_error": "In our tests on 31 oxides and halides of Zn, Cd, Ga, In, Ge, Sn or Sb, HSE06's gap was nearly always narrower than the measured one, by 0.55 eV on average."}, "notes": ["Whether the gap is direct is left open, since the calculated cell is nearly 4 copies of a smaller one, whose bands it folds together."], "values": {"band_gap_eV": 2.92, "gap_type": null, "least_direct_gap_eV": null, "band_gap_with_spin_orbit_eV": 2.87}, "structure": {"cell": {"a": 11.065}, "sites": [["Cs", "8c", 0.25, 0.25, 0.25], ["Ca", "2a", 0, 0, 0], ["Cd", "6b", 0, 0.5, 0.5], ["Br", "12d", 0.25, 0, 0.5], ["Br", "12e", 0.2545, 0, 0]], "relaxed_in": "r²SCAN+rVV10", "starting_structure": "a calculated one from the Alexandria database"}, "ground_state": {"method": "r²SCAN+rVV10", "program": "dft", "energy_above_hull_meV_per_atom": 15, "band_gap_eV": 2.41, "magnetic_order": "none"}, "notes_on_the_results": {"notes": ["The gap with spin–orbit coupling is HSE06's, less the 0.05 eV that the coupling takes from the gap in r²SCAN on this structure."]}, "run_times": {"this_property": ["HSE06 single point with band energies (20 atoms, 3×3×3 k-mesh, bands at 4 k-points): 57 s on 16 vCPUs (Intel Xeon).", "r²SCAN single point, 2 runs (20 atoms): 10 s (3×3×3 k-mesh) and 24 s (4×4×4 k-mesh) on 4 vCPUs (Intel Xeon).", "r²SCAN single point with band energies (20 atoms, 3×3×3 k-mesh, bands at 22 k-points): 12 s on 16 vCPUs (Intel Xeon).", "r²SCAN single point with band energies (20 atoms, 3×3×3 k-mesh, bands at 8 k-points): 16 s on 4 vCPUs (Intel Xeon).", "r²SCAN+SOC single point with band energies (20 atoms, 3×3×3 k-mesh, with a search for the band edges over many further k-points): 16 s on 16 vCPUs (Intel Xeon).", "Together these used 26 vCPU-minutes.", "Of these, the runs added for a study of the band edges with spin–orbit coupling (methods run: r²SCAN, r²SCAN+SOC) used 11 vCPU-minutes.", "A calculation may also rest on runs that weren't added for it."]}}